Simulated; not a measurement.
{"formula": "YCoGa", "space_group": "Pnma", "property": "magnetic ground state among collinear orders", "method": {"name": "r²SCAN", "program": "dft", "known_error": "On metals of V to Ni other than oxides and halides in our tests, it told rightly whether a magnet has a net moment or is an antiferromagnet in 82 of 96, made strong magnets' net moments 14% too large on average, and gave moments to 13 of 22 that have no magnetic order. Its competing phases and elements may have used any of our builds. Put on one zero, their energies agreed within 0.13 meV per atom in nine of ten, but about one magnetic run in fifty ended in another state."}, "notes": ["The moments are spins alone, and a site's is that within a sphere whose radius is about 0.4 of its atom's shortest bond.", "A crystal with this formula and space group has been made, but this one began from another, predicted structure, and needn't have the same arrangement of atoms.", "r²SCAN puts the magnetic metals Cr, Fe and Co too low in energy beside many of their compounds, so one that has been made can seem unstable, most of all where that element is among its competing phases.", "Plain r²SCAN's moments in the antiferromagnetic metals that we tested were about right where the measured ones are large, but 1 to 2 μB too high where those are about 2 μB or less. Plain r²SCAN also gives moments, small or large, to many metals that have no magnetic order."], "caution": "Some of these results are doubtful; see the notes after them.", "values": {"magnetic_order": "antiferromagnetic", "kind_of_order_is_decided_in_this_method": true, "net_moment_μB_per_formula_unit": 0.0, "site_moments_μB": {"Y": [0.03, -0.03], "Co": [1.48, -1.48]}, "list_of_orders": [{"order": "the ground state's order (spins opposed in none of the Co–Co pairs at 3.27 Å, all at 4.33 Å and all at 5.71 Å)", "energy_meV_per_magnetic_atom": -86}, {"order": "spins opposed in half of the Co–Co pairs at 3.27 Å, half at 4.33 Å and none at 5.71 Å", "energy_meV_per_magnetic_atom": -74}, {"order": "spins opposed in half of the Co–Co pairs at 3.27 Å, half at 4.33 Å and all at 5.71 Å", "energy_meV_per_magnetic_atom": -69}, {"order": "spins opposed in half of the Co–Co pairs at 3.27 Å, half at 4.33 Å and half at 5.71 Å", "energy_meV_per_magnetic_atom": -59}, {"order": "spins opposed in all of the Co–Co pairs at 3.27 Å, all at 4.33 Å and none at 5.71 Å", "energy_meV_per_magnetic_atom": -22}, {"order": "parallel spins", "energy_meV_per_magnetic_atom": 0}]}, "structure": {"cell": {"a": 7.214, "b": 4.418, "c": 6.85}, "sites": [["Y", "4c", 0.0206, 0.25, 0.1956], ["Co", "4c", 0.3446, 0.25, 0.9285], ["Ga", "4c", 0.1938, 0.25, 0.6041]], "relaxed_in": "r²SCAN", "starting_structure": "a calculated one from the Open Quantum Materials Database"}, "ground_state": {"method": "r²SCAN", "program": "dft", "energy_above_hull_meV_per_atom": 52}, "notes_on_the_results": {"notes": ["By their coarse meshes of k-points, the list's energies can be several meV off.", "Learned potentials relaxed some other structures of this formula and put them higher, and DFT didn't calculate them, so one may still be lower.", "Spins are parallel out to 3.30 Å, and opposed in all of the Co–Co pairs at 4.30 Å and in all at 4.36 Å. The spins form (100) layers 1.4 to 2.2 Å apart, two up and two down.", "This is the lowest state found from 14 collinear starts. The list's distances and energies, per Co, are from rougher runs with fewer k-points, on the structure relaxed from parallel spins. With the two compared states relaxed and with the full k-points, this state lies 90 meV per Co below parallel spins. The list leaves out further states, from −54 up.", "By our own fit to the orders' energies, the couplings compete. So a non-collinear order, which this search leaves out, may be lower."]}}